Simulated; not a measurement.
{"formula": "HfZrC", "space_group": "C2/m", "property": "Bader charges", "method": {"name": "r²SCAN, with Bader's analysis of the density", "program": "our DFT code", "known_error": "In our tests on over 100 crystals, our DFT code's and VASP's mean charges of an element differed by 0.01 e in the median, and by about 0.3 e at most, in perchlorates, where our DFT code's match a calculation with all the electrons."}, "notes": ["A Bader charge is not an oxidation state: in a salt it's usually smaller, and in an alloy it also counts how the atoms share the space.", "Our own script averages the atoms' charges, and gives any maximum of the density on a bond between two like atoms of a non-metal or metalloid to those atoms.", "Electrons between the atoms, as in an electride, count as an atom's unless the density has a maximum there.", "The values leave out spin–orbit coupling."], "values": {"mean_charges_e": {"Hf": 0.97, "Zr": 1.28, "C": -2.24}, "mean_basin_volumes_Å3": {"Hf": 19.5, "Zr": 17.0, "C": 14.4}}, "structure": {"cell": {"a": 12.069, "b": 3.295, "c": 5.744, "beta": 116.97}, "sites": [["Hf", "4i", 0.1339, 0, 0.473], ["Zr", "4i", 0.3686, 0, 0.0307], ["C", "4i", 0.2508, 0, 0.2547]], "relaxed_in": "r²SCAN", "starting_structure": "a calculated one from the Alexandria database"}, "ground_state": {"method": "r²SCAN", "program": "our DFT code", "energy_above_hull_meV_per_atom": 58, "magnetic_order": "none"}, "run_times": {"this_property": ["Our DFT code, r²SCAN single point with Bader charges (6 atoms, 960 k-points): 37 s on 4 vCPUs (AMD EPYC)."]}}